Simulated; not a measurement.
{"formula": "ScVO4", "space_group": "C2/m", "property": "lattice thermal conductivity", "of": {"temperature_K": 300}, "method": {"name": "harmonic phonons by finite displacements in r²SCAN", "program": "Our DFT code for the forces and phonopy 4.13 for the interpolation, with our own scripts for the force constants and sums", "known_error": "In our tests of r²SCAN, 11 of 136 crystals with a measured structure had an imaginary mode, and in 7 crystals whose lowest mode was at 20i to 73i cm⁻¹, VASP's lay within 9 cm⁻¹ of it."}, "notes": ["The remaining notes are on the crystal's structure and ground state.", "In our tests on thirteen oxides of pentavalent V, the gap in r²SCAN was from 13% narrower than the measured one to 30% wider, and more often wider."], "caution": "Some of these results are doubtful; see the notes after them.", "structure": {"cell": {"a": 12.41, "b": 3.727, "c": 6.857, "beta": 106.18}, "sites": [["Sc", "4i", 0.2007, 0, 0.301], ["V", "4i", 0.1008, 0, 0.7363], ["O", "4i", 0.0404, 0, 0.3367], ["O", "4i", 0.1392, 0, 0.9871], ["O", "4i", 0.2408, 0, 0.6367], ["O", "4i", 0.3753, 0, 0.2975]], "relaxed_in": "r²SCAN", "starting_structure": "a calculated one from the Open Quantum Materials Database"}, "values": {"conductivity_W_per_m_K": null}, "ground_state": {"method": "r²SCAN", "program": "our DFT code", "energy_above_hull_meV_per_atom": 88, "magnetic_order": "none"}, "notes_on_the_results": {"notes": ["No conductivity was calculated, since the Boltzmann equation needs every phonon to be real.", "There are imaginary modes at 4 of the 6 wavevectors that were calculated. The lowest calculated mode is 201i cm⁻¹ at Γ. It has 65% of its kinetic energy on V and 28% on O, and moves the atoms mostly along b. V moves furthest. So the crystal would distort at 0 K, unless zero-point motion prevents it. Heat can make such a structure stable, which harmonic phonons can't show.", "The remaining notes are on the crystal's structure and ground state.", "The crystal lies 88 meV per atom above another structure of this formula, a measured one (COD 4501809) in space group I4_1/amd."]}, "run_times": {"this_property": ["Our DFT code, r²SCAN single point, 25 runs (12 atoms, 128 k-points): 38 to 77 s each on 4 vCPUs (Intel Xeon), summing to 20 min.", "Our DFT code, r²SCAN single point, 72 runs (24 atoms, 64 k-points): 8 to 32 s each on 16 vCPUs, summing to 22 min.", "Our DFT code, r²SCAN DFPT permittivity and Born charges with their ground state (12 atoms, 108 k-points, further k-points of its own for the field's response): 19 s on 16 vCPUs (Intel Xeon).", "phonopy, phonon spectrum and thermal properties from given force constants (12 atoms): 5 s on 4 vCPUs (AMD EPYC).", "phonopy, phonon density of states from given force constants (12 atoms): 3 s on 4 vCPUs (AMD EPYC).", "Together these used 7.3 vCPU-hours."]}}